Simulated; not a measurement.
{"reaction": "TiMeCl3 → TiMeCl2 + Cl", "what": "Loss of Cl from trichloro(methyl)titanium as a radical, in the gas", "ligands": {"Me": "methyl"}, "about": "Each species is calculated as one uncharged molecule in vacuum, in its lowest form found, whatever its form in a real solid, liquid or vapour. Molecules are chosen to fill series, and some have never been made.", "series": ["Loss of Cl from MMeCl3 as a radical, in the gas", "Loss of X from TiMeX3 as a radical, in the gas", "Loss of Cl from TiCl3Z as a radical, in the gas"], "method": {"program": "The DFT code, in Gaussian basis sets, with all electrons and scalar relativity (X2C).", "structures": "Shapes, conformers and spins were searched with the learned potential OrbMol-v2. The lowest few of each spin were then relaxed in PBE0-D3(BJ), which also gave the harmonic vibrations. That used x2c-TZVPPall on C and H, and the energies' basis on other atoms.", "energies": "Single points on those structures, each with a search for lower electronic states, in x2c-TZVPPall (quadruple zeta from K on) with added diffuse functions, and with no counterpoise correction. Open shells are unrestricted, and so is a singlet where that lowers it. Each species has the spin that is lowest in ωB97M-V, which is the main method. ωB97M(2) is a double hybrid. Its second-order term can fail badly for a partly filled d shell, above all in the first row.", "CCSD(T)": "On restricted Hartree–Fock orbitals, in x2c-TZVPPall, plus MP2's change on going to x2c-QZVPPall with added diffuse functions. Hf to Hg instead have cc-pwCVTZ-PP and cc-pwCVQZ-PP, with core potentials. The valence is correlated, with any shells just under it, and the rest is frozen. It isn't extrapolated to a complete basis.", "thermal_terms": "An ideal gas at 1 bar, of rigid rotors with PBE0-D3(BJ)'s unscaled harmonic vibrations. The entropy of modes under about 100 cm⁻¹ is damped by Grimme's formula. Only one conformer counts, so entropies and free energies of floppy molecules are rough. All the methods share these terms, and the spin–orbit shift.", "charges_and_bond_orders": "Intrinsic charges and spin populations come from the DFT code's own form of intrinsic atomic orbitals, and bond orders are Wiberg–Mayer indices in similar orbitals.", "spin_orbit_coupling": "Only degenerate radicals' first-order lowering is counted, from their PBE0 orbitals, or for a free atom from the DFT code's built-in PBE atom."}, "check_against_measurements": "On 30 measured transition metals' bond enthalpies (nearly all to F, Cl or methyl, and none of them to Zr or Hf), ωB97M-V is off by a mean of 18 kJ/mol (4.8%), and passes the marks that were set beforehand. Its changes between like molecules are 23% off, and 47 of the 49 clear ones have the right sign. The other methods' mean errors are PBE0-D3(BJ) 3.7%, r²SCAN-D4 6.2%, ωB97M(2) 5.3%, CCSD(T) 3.8% on 25. CCSD(T)'s leaves out 1 case with a free Cu atom or opposed spins, withheld by a rule made after this check showed that such values can be far off.", "check_of_the_search": "Of 139 random reactions that were searched again, with 2.5 times the effort and other random starts, 0 of 263 species and 2 of 32 saddles came out over 4 kJ/mol lower. The largest fall in a barrier was 41 kJ/mol (13%). The reaction enthalpies moved by a mean of 0.1 kJ/mol (0.04%). That leaves out 1 whose repeat hadn't ended.", "products_less_reactants": {"enthalpy_at_298_K_kJ_per_mol": {"ωB97M-V": 393.4, "PBE0-D3(BJ)": 405.6, "r²SCAN-D4": 437.3, "ωB97M(2)": 413.4, "CCSD(T)": 413.5}, "agreement": "The 5 values agree on its sign. They span 44 kJ/mol, or 11% of ωB97M-V's.", "its_parts_kJ_per_mol": {"ωB97M-V electronic energy": 400.9, "spin–orbit shift": -3.7, "PBE0-D3(BJ) zero-point energy": -7.6, "heating to 298 K": 3.7}, "PBE0-D3(BJ)_entropy_at_298_K_J_per_mol_K": 152, "ωB97M-V_Gibbs_energy_at_1_bar_kJ_per_mol": {"298 K": 348, "500 K": 318, "700 K": 289}, "D3(BJ)_dispersion's_part_of_PBE0's_value_kJ_per_mol": 9.1}, "the_broken_bond_in_PBE0-D3(BJ)": {"ligand": "Cl", "distances_Å": {"Ti–Cl": 2.178}, "bond_order": 1.03, "relaxed_force_constant_N_per_m": 253, "ligand's_intrinsic_charge_e": -0.34, "ligand's_Bader_charge_e": -0.56, "electronic_energy_to_part_the_unrelaxed_fragments_kJ_per_mol": 439, "their_relaxation_afterwards_kJ_per_mol": {"the rest": -27, "the ligand": 0}}, "ceilings_on_the_rate": {"method": "A rough ceiling, as no path was searched: the equilibrium constant, times the rate at which the two products would rejoin if every collision of hard spheres 5 Å across did so, and at most kT/h. A barrier to rejoining, a change of spin or the need to line up makes the real rate lower, perhaps by powers of ten. It's the forward rate alone, in the high-pressure limit, so a small molecule at a reactor's pressure can be far slower, and a surface far faster. The rates aren't checked against measurements, and an error of 10 kJ/mol changes one 8-fold at 300 °C. The methods share their entropies, whose error can be tenfold too, and isn't in the spread.", "200 °C": {"log10_of_the_rate_per_s": {"ωB97M-V": -25.7, "PBE0-D3(BJ)": -27.1, "r²SCAN-D4": -30.6, "ωB97M(2)": -27.9, "CCSD(T)": -28.0}, "spread_across_methods_in_powers_of_ten": 4.8, "in_ωB97M-V": {"set_by": "the products' parting", "ΔH_kJ_per_mol": 394, "log10_of_the_prefactor_of_exp(−ΔH/RT)_per_s": 17.7}}, "300 °C": {"log10_of_the_rate_per_s": {"ωB97M-V": -18.2, "PBE0-D3(BJ)": -19.3, "r²SCAN-D4": -22.2, "ωB97M(2)": -20.1, "CCSD(T)": -20.1}, "spread_across_methods_in_powers_of_ten": 4.0, "in_ωB97M-V": {"set_by": "the products' parting", "ΔH_kJ_per_mol": 394, "log10_of_the_prefactor_of_exp(−ΔH/RT)_per_s": 17.6}}, "400 °C": {"log10_of_the_rate_per_s": {"ωB97M-V": -13.0, "PBE0-D3(BJ)": -13.9, "r²SCAN-D4": -16.4, "ωB97M(2)": -14.5, "CCSD(T)": -14.5}, "spread_across_methods_in_powers_of_ten": 3.4, "in_ωB97M-V": {"set_by": "the products' parting", "ΔH_kJ_per_mol": 394, "log10_of_the_prefactor_of_exp(−ΔH/RT)_per_s": 17.6}}}, "species": [{"species": "TiMeCl3", "name": "trichloro(methyl)titanium", "formula": "CH3Cl3Ti", "spin": "singlet", "starts_relaxed": {"by the learned potential": 16, "by DFT, until clearly higher": 3}, "in_PBE0-D3(BJ)": {"bonds_to_the_centre": [{"ligand": "Me", "count": 1, "distances_Å": {"Ti–C": 2.021}, "bond_order": 0.97, "relaxed_force_constant_N_per_m": 216, "ligand's_intrinsic_charge_e": -0.23}, {"ligand": "Cl", "count": 3, "distances_Å": {"Ti–Cl": 2.178}, "bond_order": 1.03, "relaxed_force_constant_N_per_m": 253, "ligand's_intrinsic_charge_e": -0.34}], "angles_degrees": {"C–Ti–Cl": [105], "Cl–Ti–Cl": [113, 114]}, "centre's_charge_e": {"intrinsic": 1.25, "Bader": 2.01}, "dipole_moment_D": 1.54, "highest_filled_level_eV": -8.95, "orbital_gap_eV": 5.88, "zero_point_energy_kJ_per_mol": 102.2, "entropy_at_298_K_J_per_mol_K": 374, "strongest_harmonic_infrared_bands_[cm⁻¹,km/mol]": [[396, 15], [469, 135], [564, 241], [1151, 5], [1397, 19]], "atoms_Å": "Ti 0.000 0.000 0.000; C -1.202 0.603 1.508; H -1.752 -0.263 1.884; H -1.895 1.353 1.119; H -0.582 1.032 2.299; Cl 1.023 1.805 -0.662; Cl 1.328 -1.476 0.893; Cl -1.348 -0.836 -1.492"}}, {"species": "TiMeCl2", "name": "dichloro(methyl)titanium", "formula": "CH3Cl2Ti", "spin": "doublet", "⟨S²⟩_in_ωB97M-V": 0.754, "starts_relaxed": {"by the learned potential": 24, "by DFT, until clearly higher": 5}, "in_PBE0-D3(BJ)": {"bonds_to_the_centre": [{"ligand": "Me", "count": 1, "distances_Å": {"Ti–C": 2.054}, "bond_order": 0.89, "relaxed_force_constant_N_per_m": 200, "ligand's_intrinsic_charge_e": -0.35}, {"ligand": "Cl", "count": 2, "distances_Å": {"Ti–Cl": 2.209}, "bond_order": 0.93, "relaxed_force_constant_N_per_m": 230, "ligand's_intrinsic_charge_e": -0.44}], "angles_degrees": {"C–Ti–Cl": [115, 116], "Cl–Ti–Cl": [129]}, "centre's_charge_e": {"intrinsic": 1.23, "Bader": 1.76}, "centre's_intrinsic_spin_population": 1.09, "dipole_moment_D": 1.62, "highest_filled_level_eV": -7.0, "orbital_gap_eV": 4.36, "zero_point_energy_kJ_per_mol": 94.6, "entropy_at_298_K_J_per_mol_K": 360, "strongest_harmonic_infrared_bands_[cm⁻¹,km/mol]": [[377, 14], [401, 23], [426, 32], [542, 153], [557, 100]], "atoms_Å": "Ti 0.000 0.000 0.000; C -1.579 0.513 1.210; H -1.684 -0.185 2.044; H -2.493 0.475 0.603; H -1.460 1.530 1.592; Cl 0.895 1.661 -1.149; Cl 0.638 -2.113 0.090"}}, {"species": "Cl", "name": "chlorine atom", "formula": "Cl", "smiles": "[Cl]", "spin": "doublet", "⟨S²⟩_in_ωB97M-V": 0.752}], "run_times": ["search over shapes, conformers and spins, with the learned potential OrbMol-v2, 2 runs (7 to 8 atoms): 28 to 34 s each on 4 vCPUs (AMD EPYC).", "PBE0-D3(BJ) relaxations and vibrations, in the DFT code, 3 runs (1 to 8 atoms): 5 to 608 s each on 4 vCPUs (AMD EPYC, Intel Xeon).", "single points in four functionals, with PBE0's charges and bond orders, in the DFT code, 3 runs (1 to 8 atoms): 7 to 185 s each on 4 vCPUs (AMD EPYC, Intel Xeon).", "CCSD(T) in a triple-zeta basis, and MP2 in a quadruple-zeta one, in the DFT code (8 atoms): 42 s on 16 vCPUs (AMD EPYC).", "CCSD(T) in a triple-zeta basis, and MP2 in a quadruple-zeta one, in the DFT code (7 atoms): 298 s on 8 vCPUs (AMD EPYC).", "CCSD(T) in a triple-zeta basis, and MP2 in a quadruple-zeta one, in the DFT code (1 atoms): 4 s on 4 vCPUs (AMD EPYC).", "PBE0-D3(BJ) single points of the two unrelaxed fragments, in the DFT code (7 atoms): 15 s on 4 vCPUs (AMD EPYC)."]}